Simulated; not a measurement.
{"material": "NbN on Si(110)", "family": "metallic compounds on silicon and germanium", "design": {"semiconductor": "Si", "face": "(110)", "contact": "NbN"}, "name": "NbN on Si(110)", "semiconductor": "Si", "semiconductor_face": "(110)", "contact": "NbN", "contact_structure": "rock salt", "contact_space_group": "Fm-3m", "spin": "none, so any magnetic order is left out", "terminating_element": null, "segregated_element": null, "method": "Periodic cells of alternating semiconductor and contact, each with two interfaces and its own orientation of the contact, which takes the strain. The learned potential PET-MAD chose each cell's endings and arrangement. Our DFT code then relaxed all but the semiconductor's middle in r²SCAN (PAW, 480 eV). A barrier joins r²SCAN's Fermi level to the bulk's HSE06 band edges through the electrostatic potential in that middle, with spin–orbit coupling in the valence edge. It and the interface energy are means of the cell's two interfaces. The interface energy is against the bulk semiconductor and a bulk supercell of the strained contact that is free to distort, at the chemical potentials given, which are in the middle of any range that is left free, and against the pure element for any added atoms. That supercell has the area in which the cell was searched, and is at least 8 Å thick. The interface energy with no reservoir has each cell at the potentials that favour it least, of those that the two crystals allow. A relaxation has settled once its forces are under 0.12 eV/Å and the next step promises under 0.03 eV, or once they are under 0.35 eV/Å and two steps have gained under 0.03 eV.", "check_against_measurements": {"summary": "This method failed its comparison with measurements on such contacts. Against published barriers of 12 compound contacts on Si and Ge, half of them sputtered nitrides and most with one reading, it was 0.30 eV off (root mean square). The difference between two contacts was 0.36 eV off, which is worse than the 0.26 eV of predicting none, and had the right sign in only 7 of 18 pairs that differ by 0.2 eV or more. Three of the nitrides, including the worst miss, had an amorphous layer at the interface, which the calculation lacks, but it fails without them too. SiGe and interface energies are unchecked. So these values are this method's, and aren't known to be a real contact's.", "properties": {}}, "notes": ["every interface is clean and at 0 K; the search lets the outer 3 to 4 Å of each crystal mix, which for a reactive metal can take up most or all of the contact, as that may be only 11 Å thick", "the search is short and can miss the lowest arrangement, and the barriers have no image lowering or band bending", "the k-mesh is shifted to leave out the zone's centre, so states at a band's very edge aren't sampled; a negative barrier means that the Fermi level lies in the band, and its size is rough", "VASP supplied the band edges' small steps from the k-mesh to the true extrema, and the spin–orbit shift"], "caution": "Some of these results are doubtful; see the notes after them.", "electron_barrier_eV": 0.33, "hole_barrier_eV": 0.79, "hse06_band_gap_eV": 1.12, "interface_energy_J_per_m2": 0.87, "interface_energy_with_no_reservoir_J_per_m2": 1.99, "values_are": "means over the cells", "cells_without_a_result": 0, "barrier_standard_error_eV": 0.11, "barrier_standard_error_is": "from these cells' scatter", "chemical_potentials_against_the_elements_eV": {"Si": 0.0, "Nb": -1.11, "N": -1.11}, "cells": [{"contact_face": "(111)", "contact_strains_percent": [0.7, -1.3], "area_angstrom2": 83.7, "formula": "N60Nb50Si121", "electron_barrier_eV": 0.22, "hole_barrier_eV": 0.9, "interface_energy_J_per_m2": 0.7, "k_mesh": [6, 2, 1], "largest_force_eV_per_angstrom": 0.138, "relaxation_settled": true, "thickest_mixed_layer_angstrom": 0.0, "contact_atoms": 110, "contact_atoms_over_3.6_angstrom_from_the_semiconductors": 71, "structure_from_the_learned_potential": {"lattice_angstrom": [[0.0, 5.44, 0.0], [-15.386, 0.0, 0.0], [-4.059, -2.183, 42.714]], "species": ["N", "N", "N", "N", "N", "N", "N", "N", "N", "N", "Nb", "Nb", "Nb", "Nb", "Nb", "Nb", "Nb", "Nb", "Nb", "Nb", "N", "N", "N", "N", "N", "N", "N", "N", "N", "N", "Si", "Si", "Si", "Si", "Si", "Si", "Si", "Si", "Si", "Si", "Si", "Si", "Si", "Si", "Si", "Si", "Si", "Si", "Si", "Si", "Si", "Si", "Si", "Si", "Si", "Si", "Si", "Si", "Si", "Si", "Si", "Si", "Si", "Si", "Si", "Si", "Si", "Si", "Si", "Si", "Si", "Si", "Si", "Si", "Si", "Si", "Si", "Si", "Si", "Si", "Si", "Si", "Si", "Si", "Si", "Si", "Si", "Si", "Si", "Si", "Si", "Si", "Si", "Si", "Si", "Si", "Si", "Si", "Si", "Si", "Si", "Si", "Si", "Si", "Si", "Si", "Si", "Si", "Si", "Si", "Si", "Si", "Si", "Si", "Si", "Si", "Si", "Si", "Si", "Si", "Si", "Si", "Si", "Si", "Si", "Si", "Si", "Si", "Si", "Si", "Si", "Si", "Si", "Si", "Si", "Si", "Si", "Si", "Si", "Si", "Si", "Si", "Si", "Si", "Si", "Si", "Si", "Si", "Si", "Si", "Si", "N", "N", "N", "N", "N", "N", "N", "N", "N", "N", "Nb", "Nb", "Nb", "Nb", "Nb", "Nb", "Nb", "Nb", "Nb", "Nb", "N", "N", "N", "N", "N", "N", "N", "N", "N", "N", "Nb", "Nb", "Nb", "Nb", "Nb", "Nb", "Nb", "Nb", "Nb", "Nb", "N", "N", "N", "N", "N", "N", "N", "N", "N", "N", "Nb", "Nb", "Nb", "Nb", "Nb", "Nb", "Nb", "Nb", "Nb", "Nb", "N", "N", "N", "N", "N", "N", "N", "N", "N", "N", "Nb", "Nb", "Nb", "Nb", "Nb", "Nb", "Nb", "Nb", "Nb", "Nb"], "cartesian_positions_angstrom": [[-9.755, 3.212, -17.785], [-8.179, 0.265, -17.649], [-12.911, 3.125, -17.697], [-11.362, 0.231, -17.686], [-0.61, 3.154, -17.583], [-3.646, 3.206, -17.539], [-6.724, 3.208, -17.631], [-14.443, 0.192, -17.523], [-5.187, 0.262, -17.463], [-2.107, 0.266, -17.404], [-9.751, 1.305, -16.658], [-12.882, 1.238, -16.456], [-6.73, 1.344, -16.368], [-0.508, 1.285, -16.303], [-3.676, 1.324, -16.284], [-11.327, 3.731, -16.354], [-8.328, 3.92, -16.26], [-14.398, 3.736, -16.209], [-5.214, 3.82, -16.155], [-2.1, 3.809, -16.108], [-9.887, 4.938, -15.355], [-11.239, 1.996, -15.277], [-12.807, 4.704, -15.212], [-6.858, 4.882, -15.12], [-8.328, 2.233, -15.162], [-0.483, 4.793, -15.069], [-3.678, 4.827, -15.052], [-2.073, 2.138, -14.96], [-14.276, 2.087, -15.003], [-5.267, 2.168, -14.962], [-10.587, 0.692, -14.23], [-12.462, 5.152, -13.545], [-8.706, 1.655, -13.524], [-7.144, 5.408, -13.466], [-0.322, 5.341, -13.415], [-3.722, 5.375, -13.393], [-2.012, 1.451, -13.35], [-13.984, 1.428, -13.403], [-5.418, 1.48, -13.356], [-11.644, 3.957, -11.672], [-9.481, 2.866, -11.662], [-7.542, 4.161, -11.52], [-0.068, 4.068, -11.468], [-13.582, 2.668, -11.474], [-3.796, 4.106, -11.44], [-5.676, 2.757, -11.436], [-1.943, 2.713, -11.412], [-11.528, 5.417, -9.758], [-9.603, 1.401, -9.756], [-7.654, 0.076, -9.617], [-13.481, 1.294, -9.595], [-0.025, 5.423, -9.557], [-3.83, 0.021, -9.535], [-5.726, 1.388, -9.544], [-1.919, 1.351, -9.52], [-9.619, 2.714, -7.763], [-11.521, 4.097, -7.767], [-7.706, 4.1, -7.719], [-13.435, 2.711, -7.706], [-15.37, 4.054, -7.659], [-3.839, 4.082, -7.642], [-1.918, 2.729, -7.632], [-5.773, 2.756, -7.652], [-13.44, 1.361, -5.773], [-9.619, 1.375, -5.8], [-5.783, 1.361, -5.76], [-1.914, 1.347, -5.744], [-11.527, -0.009, -5.8], [-7.708, 0.001, -5.776], [-3.85, 0.017, -5.745], [0.019, 0.004, -5.761], [-11.539, 4.08, -3.846], [-7.693, 4.08, -3.846], [-3.846, 4.08, -3.846], [0.0, 4.08, -3.846], [-9.616, 2.72, -3.846], [-5.77, 2.72, -3.846], [-1.923, 2.72, -3.846], [-13.462, 2.72, -3.846], [-9.616, 1.36, -1.923], [-5.77, 1.36, -1.923], [-1.923, 1.36, -1.923], [-13.462, 1.36, -1.923], [-7.693, 0.0, -1.923], [-3.846, 0.0, -1.923], [0.0, 0.0, -1.923], [-11.539, 0.0, -1.923], [-7.693, 4.08, 0.0], [-3.846, 4.08, 0.0], [0.0, 4.08, 0.0], [-11.539, 4.08, 0.0], [-5.77, 2.72, 0.0], [-1.923, 2.72, 0.0], [-13.462, 2.72, 0.0], [-9.616, 2.72, 0.0], [-5.77, 1.36, 1.923], [-1.923, 1.36, 1.923], [-13.462, 1.36, 1.923], [-9.616, 1.36, 1.923], [-3.846, 0.0, 1.923], [0.0, 0.0, 1.923], [-11.539, 0.0, 1.923], [-7.693, 0.0, 1.923], [-3.846, 4.08, 3.846], [0.0, 4.08, 3.846], [-11.539, 4.08, 3.846], [-7.693, 4.08, 3.846], [-1.923, 2.72, 3.846], [-13.462, 2.72, 3.846], [-9.616, 2.72, 3.846], [-5.77, 2.72, 3.846], [-1.914, 1.365, 5.788], [-13.478, 1.365, 5.788], [-9.63, 1.35, 5.754], [-5.763, 1.351, 5.754], [-0.004, -0.012, 5.792], [-11.561, 0.0, 5.768], [-7.697, 0.007, 5.748], [-3.834, 0.001, 5.767], [-7.699, 4.061, 7.637], [-9.64, 2.726, 7.657], [-5.76, 2.726, 7.657], [-3.833, 4.074, 7.684], [-11.565, 4.074, 7.685], [-15.392, 4.08, 7.741], [-13.481, 2.705, 7.741], [-1.918, 2.705, 7.741], [-7.704, 0.034, 9.499], [-9.635, 1.346, 9.552], [-5.771, 1.345, 9.551], [-11.559, 5.43, 9.606], [-3.848, 5.429, 9.606], [-15.396, 5.426, 9.696], [-1.934, 1.35, 9.695], [-13.471, 1.351, 9.696], [-7.705, 4.121, 11.38], [-9.58, 2.76, 11.416], [-5.831, 2.757, 11.416], [-11.516, 4.042, 11.504], [-3.894, 4.039, 11.502], [-15.396, 3.999, 11.594], [-1.962, 2.682, 11.658], [-13.446, 2.684, 11.658], [-7.706, 5.431, 13.284], [-11.186, 5.44, 13.334], [-4.222, 5.434, 13.333], [-9.435, 1.489, 13.343], [-5.971, 1.482, 13.342], [-12.996, 1.402, 13.633], [-2.411, 1.4, 13.634], [-15.396, 4.837, 13.77], [-1.334, 0.326, 14.453], [-14.074, 0.329, 14.456], [-7.703, 4.754, 14.901], [-4.49, 4.775, 14.944], [-10.914, 4.788, 14.946], [-15.4, 3.619, 15.01], [-9.31, 2.08, 14.99], [-6.096, 2.07, 14.99], [-2.984, 2.2, 15.064], [-12.419, 2.211, 15.059], [-10.812, 3.122, 16.06], [-4.594, 3.11, 16.057], [-7.699, 3.087, 16.043], [-2.91, 0.22, 16.208], [-12.489, 0.238, 16.212], [-15.4, 0.128, 16.248], [-13.898, 2.995, 16.261], [-9.273, 0.165, 16.226], [-6.127, 0.154, 16.227], [-1.506, 2.985, 16.271], [-4.526, 1.159, 17.313], [-10.878, 1.182, 17.314], [-7.701, 1.198, 17.36], [-13.95, 1.276, 17.462], [-1.463, 1.265, 17.485], [-12.344, 3.778, 17.509], [-3.082, 3.755, 17.507], [-6.144, 3.7, 17.466], [-9.25, 3.713, 17.464], [-15.395, 3.911, 17.703], [-12.292, 1.885, 18.79], [-10.76, 4.817, 18.596], [-15.383, 1.99, 18.932], [-13.779, 4.898, 18.732], [-3.132, 1.86, 18.809], [-1.649, 4.868, 18.714], [-6.111, 1.828, 18.719], [-4.646, 4.806, 18.614], [-9.286, 1.842, 18.711], [-7.692, 4.759, 18.537], [-10.757, 2.982, 19.9], [-9.18, 0.014, 20.038], [-13.768, 3.052, 19.961], [-12.209, 0.09, 20.134], [-1.637, 3.016, 19.956], [-15.43, 0.076, 20.105], [-4.658, 2.962, 19.92], [-3.184, 0.047, 20.154], [-7.698, 2.886, 19.834], [-6.209, 0.005, 20.057], [-13.841, 1.153, 21.196], [-12.244, 3.657, 21.384], [-1.602, 1.15, 21.236], [-15.405, 3.616, 21.329], [-4.711, 1.127, 21.243], [-3.15, 3.603, 21.4], [-7.692, 1.128, 21.244], [-6.208, 3.575, 21.351], [-10.662, 1.157, 21.218], [-9.188, 3.592, 21.332], [-12.242, 1.774, 22.601], [-10.668, 4.723, 22.49], [-15.414, 1.785, 22.62], [-13.846, 4.737, 22.446], [-3.186, 1.722, 22.678], [-1.583, 4.699, 22.495], [-6.203, 1.763, 22.73], [-4.717, 4.677, 22.53], [-9.164, 1.772, 22.71], [-7.7, 4.682, 22.535], [-15.395, -0.04, 23.897], [-13.82, 2.867, 23.702], [-3.151, -0.107, 23.98], [-1.621, 2.834, 23.738], [-6.198, -0.078, 24.047], [-4.671, 2.855, 23.856], [-9.205, -0.053, 24.03], [-7.689, 2.885, 23.886], [-12.251, -0.048, 23.883], [-10.712, 2.87, 23.769]]}, "structure_relaxed_in_r2scan": {"lattice_angstrom": [[0.0, 5.44, 0.0], [-15.386, 0.0, 0.0], [-4.011, -2.034, 42.657]], "species": ["N", "N", "N", "N", "N", "N", "N", "N", "N", "N", "Nb", "Nb", "Nb", "Nb", "Nb", "Nb", "Nb", "Nb", "Nb", "Nb", "N", "N", "N", "N", "N", "N", "N", "N", "N", "N", "Si", "Si", "Si", "Si", "Si", "Si", "Si", "Si", "Si", "Si", "Si", "Si", "Si", "Si", "Si", "Si", "Si", "Si", "Si", "Si", "Si", "Si", "Si", "Si", "Si", "Si", "Si", "Si", "Si", "Si", "Si", "Si", "Si", "Si", "Si", "Si", "Si", "Si", "Si", "Si", "Si", "Si", "Si", "Si", "Si", "Si", "Si", "Si", "Si", "Si", "Si", "Si", "Si", "Si", "Si", "Si", "Si", "Si", "Si", "Si", "Si", "Si", "Si", "Si", "Si", "Si", "Si", "Si", "Si", "Si", "Si", "Si", "Si", "Si", "Si", "Si", "Si", "Si", "Si", "Si", "Si", "Si", "Si", "Si", "Si", "Si", "Si", "Si", "Si", "Si", "Si", "Si", "Si", "Si", "Si", "Si", "Si", "Si", "Si", "Si", "Si", "Si", "Si", "Si", "Si", "Si", "Si", "Si", "Si", "Si", "Si", "Si", "Si", "Si", "Si", "Si", "Si", "Si", "Si", "Si", "Si", "N", "N", "N", "N", "N", "N", "N", "N", "N", "N", "Nb", "Nb", "Nb", "Nb", "Nb", "Nb", "Nb", "Nb", "Nb", "Nb", "N", "N", "N", "N", "N", "N", "N", "N", "N", "N", "Nb", "Nb", "Nb", "Nb", "Nb", "Nb", "Nb", "Nb", "Nb", "Nb", "N", "N", "N", "N", "N", "N", "N", "N", "N", "N", "Nb", "Nb", "Nb", "Nb", "Nb", "Nb", "Nb", "Nb", "Nb", "Nb", "N", "N", "N", "N", "N", "N", "N", "N", "N", "N", "Nb", "Nb", "Nb", "Nb", "Nb", "Nb", "Nb", "Nb", "Nb", "Nb"], "cartesian_positions_angstrom": [[-9.764, 3.234, -17.705], [-8.218, 0.209, -17.603], [-12.95, 3.159, -17.632], [-11.365, 0.228, -17.685], [-0.57, 3.114, -17.465], [-3.679, 3.166, -17.544], [-6.789, 3.196, -17.515], [-14.436, 0.156, -17.462], [-5.16, 0.194, -17.497], [-2.173, 0.178, -17.455], [-9.76, 1.305, -16.65], [-12.876, 1.24, -16.462], [-6.756, 1.267, -16.423], [-0.559, 1.192, -16.357], [-3.669, 1.305, -16.292], [-11.367, 3.712, -16.326], [-8.407, 3.904, -16.166], [-14.346, 3.724, -16.118], [-5.171, 3.817, -16.15], [-2.206, 3.789, -16.112], [-9.906, 4.932, -15.298], [-11.26, 1.965, -15.25], [-12.832, 4.682, -15.122], [-6.869, 4.842, -15.106], [-8.325, 2.197, -15.141], [-0.518, 4.75, -15.071], [-3.695, 4.797, -14.998], [-2.078, 2.07, -14.978], [-14.304, 2.037, -14.998], [-5.29, 2.1, -15.004], [-10.6, 0.701, -14.184], [-12.441, 5.173, -13.463], [-8.713, 1.636, -13.494], [-7.15, 5.409, -13.463], [-0.348, 5.326, -13.419], [-3.742, 5.41, -13.352], [-2.014, 1.433, -13.339], [-14.017, 1.387, -13.387], [-5.443, 1.474, -13.363], [-11.661, 3.927, -11.637], [-9.481, 2.86, -11.645], [-7.558, 4.171, -11.515], [-0.078, 4.069, -11.463], [-13.609, 2.651, -11.476], [-3.812, 4.105, -11.426], [-5.698, 2.76, -11.446], [-1.953, 2.715, -11.411], [-11.539, 5.408, -9.75], [-9.607, 1.391, -9.756], [-7.654, 0.08, -9.619], [-13.495, 1.284, -9.601], [-0.039, 5.421, -9.561], [-3.839, 0.021, -9.536], [-5.73, 1.392, -9.557], [-1.931, 1.35, -9.529], [-9.624, 2.707, -7.768], [-11.524, 4.093, -7.764], [-7.71, 4.098, -7.725], [-13.44, 2.708, -7.713], [-15.381, 4.05, -7.666], [-3.845, 4.085, -7.642], [-1.926, 2.724, -7.636], [-5.774, 2.754, -7.659], [-13.443, 1.364, -5.776], [-9.623, 1.375, -5.802], [-5.787, 1.362, -5.765], [-1.917, 1.347, -5.746], [-11.531, -0.01, -5.798], [-7.711, -0.002, -5.779], [-3.852, 0.016, -5.745], [0.018, 0.001, -5.764], [-11.539, 4.08, -3.846], [-7.693, 4.08, -3.846], [-3.846, 4.08, -3.846], [0.0, 4.08, -3.846], [-9.616, 2.72, -3.846], [-5.77, 2.72, -3.846], [-1.923, 2.72, -3.846], [-13.462, 2.72, -3.846], [-9.616, 1.36, -1.923], [-5.77, 1.36, -1.923], [-1.923, 1.36, -1.923], [-13.462, 1.36, -1.923], [-7.693, 0.0, -1.923], [-3.846, 0.0, -1.923], [0.0, 0.0, -1.923], [-11.539, 0.0, -1.923], [-7.693, 4.08, 0.0], [-3.846, 4.08, 0.0], [0.0, 4.08, 0.0], [-11.539, 4.08, 0.0], [-5.77, 2.72, 0.0], [-1.923, 2.72, 0.0], [-13.462, 2.72, 0.0], [-9.616, 2.72, 0.0], [-5.77, 1.36, 1.923], [-1.923, 1.36, 1.923], [-13.462, 1.36, 1.923], [-9.616, 1.36, 1.923], [-3.846, 0.0, 1.923], [0.0, 0.0, 1.923], [-11.539, 0.0, 1.923], [-7.693, 0.0, 1.923], [-3.846, 4.08, 3.846], [0.0, 4.08, 3.846], [-11.539, 4.08, 3.846], [-7.693, 4.08, 3.846], [-1.923, 2.72, 3.846], [-13.462, 2.72, 3.846], [-9.616, 2.72, 3.846], [-5.77, 2.72, 3.846], [-1.913, 1.37, 5.792], [-13.472, 1.37, 5.792], [-9.624, 1.356, 5.759], [-5.76, 1.356, 5.76], [0.002, -0.008, 5.791], [-11.552, 0.005, 5.766], [-7.692, 0.006, 5.754], [-3.832, 0.005, 5.767], [-7.691, 4.067, 7.651], [-9.631, 2.732, 7.663], [-5.75, 2.731, 7.664], [-3.826, 4.086, 7.687], [-11.558, 4.087, 7.687], [-15.385, 4.091, 7.744], [-13.47, 2.716, 7.744], [-1.913, 2.715, 7.744], [-7.69, 0.032, 9.522], [-9.622, 1.345, 9.556], [-5.759, 1.345, 9.558], [-11.548, 5.442, 9.611], [-3.833, 5.438, 9.613], [-15.384, 5.442, 9.692], [-1.921, 1.366, 9.695], [-13.461, 1.368, 9.695], [-7.69, 4.103, 11.392], [-9.57, 2.751, 11.415], [-5.811, 2.748, 11.419], [-11.5, 4.043, 11.494], [-3.88, 4.037, 11.495], [-15.383, 4.053, 11.603], [-1.935, 2.694, 11.661], [-13.444, 2.699, 11.659], [-7.696, 5.41, 13.304], [-11.196, 5.45, 13.312], [-4.186, 5.441, 13.316], [-9.42, 1.454, 13.323], [-5.962, 1.444, 13.324], [-12.963, 1.435, 13.64], [-2.417, 1.423, 13.64], [-15.38, 4.892, 13.789], [-1.329, 0.362, 14.463], [-14.052, 0.375, 14.463], [-7.692, 4.789, 14.948], [-4.451, 4.796, 14.936], [-10.928, 4.811, 14.934], [-15.377, 3.663, 15.014], [-9.302, 2.083, 14.964], [-6.067, 2.07, 14.967], [-2.973, 2.257, 15.062], [-12.396, 2.269, 15.059], [-10.71, 3.134, 16.021], [-4.653, 3.126, 16.027], [-7.664, 3.093, 16.066], [-2.916, 0.286, 16.268], [-12.459, 0.305, 16.261], [-15.38, 0.185, 16.236], [-13.894, 3.012, 16.285], [-9.32, 0.162, 16.269], [-6.074, 0.135, 16.262], [-1.474, 2.993, 16.279], [-4.517, 1.224, 17.338], [-10.858, 1.256, 17.34], [-7.68, 1.151, 17.415], [-13.964, 1.313, 17.492], [-1.41, 1.3, 17.502], [-12.274, 3.793, 17.461], [-3.092, 3.766, 17.47], [-6.109, 3.665, 17.477], [-9.233, 3.683, 17.455], [-15.385, 3.961, 17.674], [-12.273, 1.963, 18.804], [-10.716, 4.821, 18.599], [-15.359, 2.081, 19.02], [-13.726, 4.913, 18.671], [-3.102, 1.937, 18.817], [-1.668, 4.905, 18.668], [-6.02, 1.841, 18.808], [-4.647, 4.809, 18.63], [-9.324, 1.863, 18.798], [-7.672, 4.693, 18.475], [-10.767, 3.034, 19.974], [-9.097, 0.01, 19.992], [-13.706, 3.112, 19.964], [-12.214, 0.131, 20.08], [-1.629, 3.083, 19.973], [-15.399, 0.12, 20.019], [-4.595, 3.0, 20.011], [-3.161, 0.084, 20.11], [-7.676, 2.872, 19.861], [-6.25, -0.013, 20.015], [-13.868, 1.2, 21.157], [-12.267, 3.791, 21.482], [-1.546, 1.185, 21.181], [-15.354, 3.751, 21.261], [-4.736, 1.086, 21.146], [-3.054, 3.731, 21.482], [-7.662, 1.132, 21.275], [-6.232, 3.638, 21.368], [-10.618, 1.114, 21.104], [-9.142, 3.68, 21.342], [-12.211, 1.837, 22.496], [-10.652, 4.791, 22.548], [-15.405, 1.95, 22.578], [-13.876, 4.857, 22.491], [-3.157, 1.784, 22.571], [-1.482, 4.813, 22.522], [-6.096, 1.807, 22.684], [-4.674, 4.718, 22.596], [-9.222, 1.824, 22.643], [-7.674, 4.769, 22.624], [-15.371, 0.157, 23.959], [-13.728, 2.958, 23.64], [-3.075, 0.03, 23.965], [-1.664, 2.95, 23.684], [-6.125, 0.047, 24.098], [-4.574, 2.87, 23.842], [-9.227, 0.071, 24.072], [-7.663, 2.872, 23.689], [-12.246, 0.11, 23.878], [-10.749, 2.903, 23.731]]}}, {"contact_face": "(111)", "contact_strains_percent": [2.8, 0.7], "area_angstrom2": 104.6, "formula": "N74Nb60Si140", "electron_barrier_eV": 0.43, "hole_barrier_eV": 0.69, "interface_energy_J_per_m2": 1.04, "k_mesh": [4, 2, 1], "largest_force_eV_per_angstrom": 0.16, "relaxation_settled": true, "thickest_mixed_layer_angstrom": 1.6, "contact_atoms": 134, "contact_atoms_over_3.6_angstrom_from_the_semiconductors": 84, "structure_from_the_learned_potential": {"lattice_angstrom": [[-7.693, 5.44, 0.0], [-3.846, -10.879, 0.0], [-3.326, 3.36, 40.278]], "species": ["N", "N", "N", "N", "N", "N", "N", "N", "N", "N", "N", "N", "Nb", "Nb", "Nb", "Nb", "Nb", "Nb", "Nb", "Nb", "Nb", "Nb", "Nb", "Nb", "N", "N", "N", "N", "N", "N", "N", "N", "N", "N", "N", "N", "Si", "Si", "Si", "Si", "Si", "Si", "Si", "Si", "Si", "Si", "N", "Si", "Si", "Si", "Si", "Si", "Si", "Si", "Si", "Si", "Si", "Si", "Si", "Si", "Si", "Si", "Si", "Si", "Si", "Si", "Si", "Si", "Si", "Si", "Si", "Si", "Si", "Si", "Si", "Si", "Si", "Si", "Si", "Si", "Si", "Si", "Si", "Si", "Si", "Si", "Si", "Si", "Si", "Si", "Si", "Si", "Si", "Si", "Si", "Si", "Si", "Si", "Si", "Si", "Si", "Si", "Si", "Si", "Si", "Si", "Si", "Si", "Si", "Si", "Si", "Si", "Si", "Si", "Si", "Si", "Si", "Si", "Si", "Si", "Si", "Si", "Si", "Si", "Si", "Si", "Si", "Si", "Si", "Si", "Si", "Si", "Si", "Si", "Si", "Si", "Si", "Si", "Si", "Si", "Si", "Si", "Si", "Si", "Si", "Si", "Si", "Si", "Si", "Si", "Si", "Si", "Si", "Si", "Si", "Si", "Si", "Si", "Si", "Si", "Si", "Si", "Si", "Si", "Si", "Si", "Si", "N", "N", "Si", "Si", "Si", "Si", "Si", "Si", "Si", "Si", "Si", "Si", "N", "N", "N", "N", "N", "N", "N", "N", "N", "N", "N", "Nb", "Nb", "Nb", "Nb", "Nb", "Nb", "Nb", "Nb", "Nb", "Nb", "Nb", "Nb", "N", "N", "N", "N", "N", "N", "N", "N", "N", "N", "N", "N", "Nb", "Nb", "Nb", "Nb", "Nb", "Nb", "Nb", "Nb", "Nb", "Nb", "Nb", "Nb", "N", "N", "N", "N", "N", "N", "N", "N", "N", "N", "N", "N", "Nb", "Nb", "Nb", "Nb", "Nb", "Nb", "Nb", "Nb", "Nb", "Nb", "Nb", "Nb", "N", "N", "N", "N", "N", "N", "N", "N", "N", "N", "N", "N", "Nb", "Nb", "Nb", "Nb", "Nb", "Nb", "Nb", "Nb", "Nb", "Nb", "Nb", "Nb"], "cartesian_positions_angstrom": [[-5.123, -6.908, -15.577], [-2.316, -5.779, -15.514], [-4.386, -0.629, -15.559], [-7.622, -5.115, -15.52], [-4.236, 2.38, -15.545], [-6.967, 1.158, -15.541], [-10.133, -3.414, -15.587], [-1.921, -2.393, -15.535], [-1.63, 0.619, -15.519], [-6.793, 4.216, -15.495], [-7.488, -2.069, -15.443], [-4.859, -3.899, -15.393], [-3.413, -7.336, -14.325], [-8.738, -6.718, -14.362], [-5.587, -2.098, -14.348], [-6.225, -8.5, -14.36], [-7.886, 2.606, -14.269], [-2.948, -4.012, -14.29], [-8.185, -0.292, -14.263], [-5.909, -5.479, -14.124], [-11.275, -4.88, -14.301], [-2.6, -0.666, -14.093], [-5.314, 0.801, -14.126], [-8.373, -3.743, -14.058], [-3.462, 0.832, -13.302], [-9.246, -2.045, -13.284], [-9.504, -5.089, -13.275], [-3.703, -2.187, -13.278], [-5.99, 2.548, -13.215], [-4.444, -8.794, -13.112], [-0.761, -0.974, -13.119], [-4.012, -5.61, -13.068], [-6.98, -6.85, -13.029], [-6.537, -3.706, -12.983], [-6.443, -0.506, -12.964], [-8.984, 1.437, -12.916], [-9.253, -1.95, -11.547], [-3.783, -2.182, -11.527], [-5.844, 2.923, -11.52], [-4.66, -8.354, -11.47], [-7.911, 4.112, -11.471], [-3.616, -6.278, -11.482], [-5.947, -3.088, -11.424], [-7.091, -1.091, -11.4], [-7.463, -7.172, -11.375], [-1.661, -3.188, -11.363], [-6.263, -8.325, -10.834], [-3.902, -10.521, -9.848], [-9.511, -3.885, -9.906], [-3.908, -0.242, -9.836], [-7.731, -5.506, -9.681], [-5.673, 1.402, -9.669], [-2.206, 1.371, -9.56], [-5.852, -4.202, -9.42], [-7.486, 0.027, -9.408], [-3.842, -5.356, -9.397], [-1.794, -4.24, -9.352], [-7.662, 4.236, -7.837], [-9.578, -2.758, -7.78], [-3.853, -1.379, -7.751], [-5.764, 2.777, -7.737], [-7.726, -6.751, -7.675], [-5.756, -2.751, -7.6], [-5.853, -8.183, -7.619], [-3.856, -6.908, -7.67], [-1.852, -2.627, -7.677], [-7.645, -1.41, -7.598], [-5.741, -4.123, -5.722], [-5.781, 1.39, -5.801], [-1.909, -4.05, -5.778], [-5.786, -9.551, -5.735], [-9.608, -4.066, -5.797], [-3.871, -0.009, -5.802], [-7.696, -5.422, -5.749], [0.016, 0.008, -5.801], [-3.815, -5.469, -5.781], [-7.693, 0.022, -5.743], [-3.846, -1.36, -3.846], [-7.693, -6.8, -3.846], [-7.693, 4.08, -3.846], [-3.846, -6.8, -3.846], [-7.693, -1.36, -3.846], [-5.77, -8.159, -3.846], [-5.77, -2.72, -3.846], [-9.616, -2.72, -3.846], [-1.923, -2.72, -3.846], [-5.77, 2.72, -3.846], [-5.77, -9.519, -1.923], [-5.77, -4.08, -1.923], [-9.616, -4.08, -1.923], [-1.923, -4.08, -1.923], [-5.77, 1.36, -1.923], [-3.846, -5.44, -1.923], [-3.846, 0.0, -1.923], [-7.693, 0.0, -1.923], [0.0, 0.0, -1.923], [-7.693, -5.44, -1.923], [-3.846, -6.8, 0.0], [-3.846, -1.36, 0.0], [-7.693, -1.36, 0.0], [-7.693, 4.08, 0.0], [-7.693, -6.8, 0.0], [-1.923, -2.72, 0.0], [-5.77, -8.159, 0.0], [-5.77, 2.72, 0.0], [-9.616, -2.72, 0.0], [-5.77, -2.72, 0.0], [-1.923, -4.08, 1.923], [-5.77, -9.519, 1.923], [-5.77, 1.36, 1.923], [-9.616, -4.08, 1.923], [-5.77, -4.08, 1.923], [0.0, 0.0, 1.923], [-3.846, -5.44, 1.923], [-7.693, -5.44, 1.923], [-7.693, 0.0, 1.923], [-3.846, 0.0, 1.923], [-7.693, 4.08, 3.846], [-3.846, -6.8, 3.846], [-7.693, -6.8, 3.846], [-7.693, -1.36, 3.846], [-3.846, -1.36, 3.846], [-9.616, -2.72, 3.846], [-1.923, -2.72, 3.846], [-5.77, -2.72, 3.846], [-5.77, 2.72, 3.846], [-5.77, -8.159, 3.846], [-9.632, -4.075, 5.791], [-1.932, -4.087, 5.764], [-5.767, -4.081, 5.786], [-5.767, 1.358, 5.756], [-5.766, -9.521, 5.775], [-7.697, 0.004, 5.748], [-0.004, -0.008, 5.765], [-3.846, 0.003, 5.773], [-7.701, -5.427, 5.76], [-3.85, -5.451, 5.789], [-7.712, -1.393, 7.63], [-7.702, 4.059, 7.677], [-7.675, -6.794, 7.668], [-3.851, -1.36, 7.695], [-5.773, -8.15, 7.698], [-5.766, 2.71, 7.679], [-1.95, -2.726, 7.683], [-3.862, -6.791, 7.742], [-5.763, -2.718, 7.72], [-9.632, -2.733, 7.748], [-7.795, -0.017, 9.495], [-3.852, -10.836, 9.546], [-5.804, 1.264, 9.547], [-7.589, -5.403, 9.562], [-1.929, 1.363, 9.613], [-3.832, -0.029, 9.639], [-1.996, -4.066, 9.618], [-9.554, -4.157, 9.657], [-3.906, -5.449, 9.704], [-5.747, -3.936, 9.749], [-5.878, 2.813, 11.27], [-7.758, -6.88, 11.351], [-7.769, 4.07, 11.372], [-7.942, -1.34, 11.42], [-1.929, -2.717, 11.555], [-6.047, -8.421, 11.688], [-3.724, -1.146, 11.732], [-5.799, -2.304, 11.701], [-4.214, -6.737, 11.711], [-9.313, -3.241, 11.836], [-3.145, -8.005, 12.241], [-8.176, -0.17, 12.694], [-3.514, 0.866, 13.157], [-1.634, -4.392, 13.191], [-4.208, -8.914, 13.247], [-5.598, 1.896, 13.321], [-5.944, -3.945, 13.326], [-6.566, -0.177, 13.333], [-7.306, -5.847, 13.365], [-3.905, -5.114, 13.381], [-7.617, 5.12, 13.414], [-9.322, -4.722, 13.899], [-6.771, -6.768, 14.77], [-3.177, 0.878, 14.864], [-8.849, 1.363, 14.842], [-0.714, -0.879, 14.874], [-5.789, 2.697, 14.859], [-4.291, -8.533, 14.909], [-6.393, -3.56, 14.98], [-6.246, -0.594, 14.969], [-3.95, -5.471, 15.086], [-3.607, -2.285, 15.061], [-9.066, -1.747, 15.125], [-1.792, -2.441, 16.038], [-7.367, -2.016, 15.94], [-4.333, -0.647, 16.105], [-6.491, 4.453, 15.866], [-10.099, -3.343, 16.067], [-7.654, -5.132, 16.021], [-3.909, 2.697, 15.949], [-5.094, -6.984, 16.111], [-6.994, 1.195, 16.092], [-4.551, -3.647, 16.063], [-1.442, 0.834, 16.041], [-2.061, -5.559, 16.084], [-5.078, 1.146, 17.176], [-11.236, -4.916, 17.313], [-7.562, 3.022, 17.19], [-5.803, -5.218, 17.336], [-3.179, -7.071, 17.29], [-8.681, -6.74, 17.279], [-5.48, -2.138, 17.347], [-7.976, -0.394, 17.355], [-8.243, -3.454, 17.323], [-2.452, -0.708, 17.258], [-2.87, -3.964, 17.368], [-6.141, -8.574, 17.368], [-3.415, 0.765, 18.54], [-5.943, 2.566, 18.536], [-6.112, -0.365, 18.456], [-6.534, -3.677, 18.705], [-6.807, -6.816, 18.38], [-0.767, -1.019, 18.599], [-8.668, 1.424, 18.399], [-9.148, -1.918, 18.614], [-9.361, -4.99, 18.339], [-3.564, -2.204, 18.413], [-4.013, -5.558, 18.642], [-4.245, -8.568, 18.44], [-1.501, 0.785, 19.716], [-4.044, 2.576, 19.716], [-4.441, -0.776, 19.858], [-4.599, -3.735, 19.717], [-5.158, -7.092, 19.847], [-6.527, 4.373, 19.678], [-7.024, 1.094, 19.87], [-7.24, -1.858, 19.741], [-7.661, -5.283, 19.808], [-1.886, -2.561, 19.846], [-2.053, -5.533, 19.709], [-10.223, -3.533, 19.79], [-5.094, 1.031, 20.935], [-7.666, 2.901, 20.956], [-8.119, -0.453, 21.165], [-8.321, -3.467, 20.944], [-8.761, -6.827, 21.114], [-2.533, -0.764, 20.962], [-2.993, -4.132, 21.115], [-3.187, -7.142, 20.885], [-11.326, -5.078, 21.06], [-5.57, -2.338, 21.09], [-5.744, -5.254, 20.973], [-6.216, -8.628, 21.144], [-3.467, 0.645, 22.351], [-6.009, 2.454, 22.325], [-6.172, -0.535, 22.225], [-6.688, -3.813, 22.362], [-6.856, -6.798, 22.237], [-0.908, -1.14, 22.356], [-8.785, 1.359, 22.222], [-9.257, -2.007, 22.337], [-9.422, -5.006, 22.215], [-3.662, -2.328, 22.245], [-4.046, -5.722, 22.326], [-4.249, -8.708, 22.158], [-7.109, 0.94, 23.617], [-1.965, -2.662, 23.666], [-2.15, -5.63, 23.515], [-10.314, -3.519, 23.657], [-6.663, 4.277, 23.415], [-4.529, -0.833, 23.702], [-4.741, -3.923, 23.452], [-5.148, -7.245, 23.579], [-1.539, 0.688, 23.425], [-7.348, -1.99, 23.489], [-7.736, -5.335, 23.666], [-4.085, 2.464, 23.424]]}, "structure_relaxed_in_r2scan": {"lattice_angstrom": [[-7.693, 5.44, 0.0], [-3.846, -10.879, 0.0], [-3.218, 3.484, 40.307]], "species": ["N", "N", "N", "N", "N", "N", "N", "N", "N", "N", "N", "N", "Nb", "Nb", "Nb", "Nb", "Nb", "Nb", "Nb", "Nb", "Nb", "Nb", "Nb", "Nb", "N", "N", "N", "N", "N", "N", "N", "N", "N", "N", "N", "N", "Si", "Si", "Si", "Si", "Si", "Si", "Si", "Si", "Si", "Si", "N", "Si", "Si", "Si", "Si", "Si", "Si", "Si", "Si", "Si", "Si", "Si", "Si", "Si", "Si", "Si", "Si", "Si", "Si", "Si", "Si", "Si", "Si", "Si", "Si", "Si", "Si", "Si", "Si", "Si", "Si", "Si", "Si", "Si", "Si", "Si", "Si", "Si", "Si", "Si", "Si", "Si", "Si", "Si", "Si", "Si", "Si", "Si", "Si", "Si", "Si", "Si", "Si", "Si", "Si", "Si", "Si", "Si", "Si", "Si", "Si", "Si", "Si", "Si", "Si", "Si", "Si", "Si", "Si", "Si", "Si", "Si", "Si", "Si", "Si", "Si", "Si", "Si", "Si", "Si", "Si", "Si", "Si", "Si", "Si", "Si", "Si", "Si", "Si", "Si", "Si", "Si", "Si", "Si", "Si", "Si", "Si", "Si", "Si", "Si", "Si", "Si", "Si", "Si", "Si", "Si", "Si", "Si", "Si", "Si", "Si", "Si", "Si", "Si", "Si", "Si", "Si", "Si", "Si", "Si", "Si", "N", "N", "Si", "Si", "Si", "Si", "Si", "Si", "Si", "Si", "Si", "Si", "N", "N", "N", "N", "N", "N", "N", "N", "N", "N", "N", "Nb", "Nb", "Nb", "Nb", "Nb", "Nb", "Nb", "Nb", "Nb", "Nb", "Nb", "Nb", "N", "N", "N", "N", "N", "N", "N", "N", "N", "N", "N", "N", "Nb", "Nb", "Nb", "Nb", "Nb", "Nb", "Nb", "Nb", "Nb", "Nb", "Nb", "Nb", "N", "N", "N", "N", "N", "N", "N", "N", "N", "N", "N", "N", "Nb", "Nb", "Nb", "Nb", "Nb", "Nb", "Nb", "Nb", "Nb", "Nb", "Nb", "Nb", "N", "N", "N", "N", "N", "N", "N", "N", "N", "N", "N", "N", "Nb", "Nb", "Nb", "Nb", "Nb", "Nb", "Nb", "Nb", "Nb", "Nb", "Nb", "Nb"], "cartesian_positions_angstrom": [[-5.148, -6.888, -15.615], [-2.436, -5.724, -15.467], [-4.432, -0.621, -15.523], [-7.687, -5.046, -15.474], [-4.227, 2.379, -15.548], [-6.919, 1.134, -15.529], [-10.254, -3.398, -15.566], [-1.94, -2.415, -15.487], [-1.64, 0.591, -15.473], [-6.847, 4.171, -15.455], [-7.558, -2.116, -15.402], [-4.983, -3.961, -15.452], [-3.474, -7.324, -14.344], [-8.809, -6.683, -14.448], [-5.602, -2.128, -14.407], [-6.244, -8.457, -14.384], [-7.917, 2.557, -14.258], [-3.062, -3.979, -14.317], [-8.225, -0.271, -14.283], [-5.789, -5.511, -14.124], [-11.256, -4.919, -14.312], [-2.632, -0.62, -14.068], [-5.408, 0.83, -14.081], [-8.308, -3.729, -13.954], [-3.515, 0.833, -13.265], [-9.296, -2.064, -13.298], [-9.543, -5.036, -13.229], [-3.754, -2.184, -13.274], [-6.016, 2.545, -13.195], [-4.492, -8.798, -13.152], [-0.782, -0.985, -13.122], [-4.048, -5.632, -12.994], [-7.0, -6.847, -13.08], [-6.516, -3.728, -12.964], [-6.476, -0.514, -12.964], [-9.045, 1.425, -12.929], [-9.244, -1.991, -11.536], [-3.788, -2.16, -11.514], [-5.851, 2.952, -11.5], [-4.691, -8.398, -11.505], [-7.936, 4.103, -11.472], [-3.603, -6.334, -11.441], [-5.929, -3.087, -11.402], [-7.089, -1.13, -11.402], [-7.473, -7.17, -11.417], [-1.682, -3.185, -11.376], [-6.29, -8.337, -10.862], [-3.932, -10.521, -9.86], [-9.508, -3.911, -9.895], [-3.921, -0.243, -9.826], [-7.721, -5.522, -9.691], [-5.696, 1.402, -9.669], [-2.247, 1.389, -9.556], [-5.855, -4.2, -9.401], [-7.516, 0.016, -9.425], [-3.86, -5.378, -9.376], [-1.824, -4.238, -9.362], [-7.675, 4.244, -7.828], [-9.577, -2.774, -7.778], [-3.86, -1.376, -7.745], [-5.777, 2.776, -7.738], [-7.738, -6.76, -7.678], [-5.759, -2.744, -7.594], [-5.864, -8.186, -7.618], [-3.859, -6.932, -7.663], [-1.862, -2.624, -7.686], [-7.657, -1.415, -7.609], [-5.746, -4.126, -5.724], [-5.793, 1.39, -5.803], [-1.914, -4.05, -5.785], [-5.794, -9.551, -5.735], [-9.611, -4.068, -5.791], [-3.879, -0.007, -5.8], [-7.699, -5.425, -5.753], [0.01, 0.012, -5.792], [-3.819, -5.474, -5.785], [-7.7, 0.016, -5.752], [-3.846, -1.36, -3.846], [-7.693, -6.8, -3.846], [-7.693, 4.08, -3.846], [-3.846, -6.8, -3.846], [-7.693, -1.36, -3.846], [-5.77, -8.159, -3.846], [-5.77, -2.72, -3.846], [-9.616, -2.72, -3.846], [-1.923, -2.72, -3.846], [-5.77, 2.72, -3.846], [-5.77, -9.519, -1.923], [-5.77, -4.08, -1.923], [-9.616, -4.08, -1.923], [-1.923, -4.08, -1.923], [-5.77, 1.36, -1.923], [-3.846, -5.44, -1.923], [-3.846, 0.0, -1.923], [-7.693, 0.0, -1.923], [0.0, 0.0, -1.923], [-7.693, -5.44, -1.923], [-3.846, -6.8, 0.0], [-3.846, -1.36, 0.0], [-7.693, -1.36, 0.0], [-7.693, 4.08, 0.0], [-7.693, -6.8, 0.0], [-1.923, -2.72, 0.0], [-5.77, -8.159, 0.0], [-5.77, 2.72, 0.0], [-9.616, -2.72, 0.0], [-5.77, -2.72, 0.0], [-1.923, -4.08, 1.923], [-5.77, -9.519, 1.923], [-5.77, 1.36, 1.923], [-9.616, -4.08, 1.923], [-5.77, -4.08, 1.923], [0.0, 0.0, 1.923], [-3.846, -5.44, 1.923], [-7.693, -5.44, 1.923], [-7.693, 0.0, 1.923], [-3.846, 0.0, 1.923], [-7.693, 4.08, 3.846], [-3.846, -6.8, 3.846], [-7.693, -6.8, 3.846], [-7.693, -1.36, 3.846], [-3.846, -1.36, 3.846], [-9.616, -2.72, 3.846], [-1.923, -2.72, 3.846], [-5.77, -2.72, 3.846], [-5.77, 2.72, 3.846], [-5.77, -8.159, 3.846], [-9.626, -4.08, 5.786], [-1.927, -4.088, 5.766], [-5.765, -4.073, 5.789], [-5.767, 1.365, 5.765], [-5.761, -9.521, 5.774], [-7.69, 0.003, 5.752], [0.0, -0.012, 5.771], [-3.843, 0.011, 5.77], [-7.694, -5.429, 5.763], [-3.848, -5.444, 5.782], [-7.696, -1.392, 7.636], [-7.705, 4.055, 7.689], [-7.676, -6.783, 7.685], [-3.849, -1.352, 7.687], [-5.766, -8.133, 7.681], [-5.76, 2.708, 7.703], [-1.956, -2.728, 7.686], [-3.846, -6.788, 7.721], [-5.75, -2.725, 7.731], [-9.621, -2.725, 7.728], [-7.789, -0.019, 9.508], [-3.851, -10.818, 9.548], [-5.787, 1.26, 9.575], [-7.57, -5.365, 9.561], [-1.921, 1.398, 9.597], [-3.795, -0.018, 9.625], [-1.993, -4.082, 9.618], [-9.556, -4.137, 9.631], [-3.912, -5.463, 9.677], [-5.72, -3.915, 9.774], [-5.857, 2.836, 11.286], [-7.755, -6.822, 11.364], [-7.764, 4.078, 11.37], [-7.956, -1.328, 11.428], [-1.891, -2.744, 11.567], [-6.047, -8.375, 11.666], [-3.651, -1.137, 11.715], [-5.788, -2.162, 11.79], [-4.198, -6.719, 11.71], [-9.328, -3.22, 11.793], [-3.151, -7.996, 12.272], [-8.136, -0.178, 12.729], [-3.48, 0.898, 13.146], [-1.596, -4.416, 13.225], [-4.177, -8.914, 13.304], [-5.574, 1.891, 13.327], [-5.918, -3.876, 13.335], [-6.499, -0.228, 13.347], [-7.275, -5.796, 13.394], [-3.894, -5.084, 13.397], [-7.64, 5.111, 13.436], [-9.342, -4.692, 13.88], [-6.743, -6.709, 14.788], [-3.156, 0.914, 14.863], [-8.83, 1.372, 14.874], [-0.679, -0.858, 14.927], [-5.76, 2.685, 14.876], [-4.311, -8.538, 14.961], [-6.384, -3.517, 15.004], [-6.213, -0.547, 15.025], [-3.929, -5.432, 15.113], [-3.605, -2.24, 15.113], [-9.049, -1.727, 15.135], [-1.727, -2.504, 16.114], [-7.366, -1.982, 15.972], [-4.348, -0.583, 16.148], [-6.456, 4.416, 15.837], [-10.036, -3.36, 15.961], [-7.711, -5.035, 16.01], [-3.841, 2.749, 15.995], [-5.104, -6.961, 16.147], [-6.925, 1.211, 16.162], [-4.522, -3.636, 16.038], [-1.495, 0.826, 16.086], [-2.055, -5.492, 16.211], [-4.937, 1.157, 17.226], [-11.178, -4.789, 17.31], [-7.575, 3.098, 17.234], [-5.817, -5.195, 17.37], [-3.175, -7.04, 17.322], [-8.653, -6.683, 17.294], [-5.468, -2.126, 17.372], [-7.946, -0.378, 17.384], [-8.294, -3.352, 17.369], [-2.432, -0.702, 17.275], [-2.972, -3.882, 17.424], [-6.108, -8.607, 17.4], [-3.291, 0.764, 18.698], [-5.922, 2.561, 18.435], [-6.126, -0.309, 18.459], [-6.589, -3.622, 18.745], [-6.752, -6.837, 18.381], [-0.759, -0.841, 18.684], [-8.724, 1.467, 18.388], [-9.145, -1.769, 18.73], [-9.282, -4.954, 18.405], [-3.584, -2.095, 18.49], [-4.024, -5.465, 18.735], [-4.22, -8.458, 18.502], [-1.472, 0.922, 19.826], [-4.069, 2.57, 19.786], [-4.501, -0.726, 19.884], [-4.64, -3.669, 19.849], [-5.181, -7.025, 19.873], [-6.536, 4.398, 19.684], [-6.979, 1.254, 19.836], [-7.223, -1.775, 19.812], [-7.635, -5.308, 19.81], [-1.76, -2.47, 19.843], [-2.034, -5.44, 19.802], [-10.193, -3.442, 19.777], [-5.082, 1.044, 21.009], [-7.55, 3.027, 21.099], [-8.023, -0.289, 21.246], [-8.308, -3.465, 20.896], [-8.787, -6.763, 21.122], [-2.564, -0.738, 20.902], [-2.848, -4.02, 21.2], [-3.208, -7.07, 20.865], [-11.299, -4.95, 21.062], [-5.589, -2.185, 21.188], [-5.79, -5.216, 20.96], [-6.181, -8.503, 21.271], [-3.382, 0.711, 22.378], [-5.874, 2.517, 22.405], [-6.077, -0.399, 22.345], [-6.645, -3.756, 22.355], [-6.903, -6.702, 22.294], [-0.856, -0.968, 22.36], [-8.65, 1.492, 22.293], [-9.199, -1.873, 22.28], [-9.465, -4.911, 22.257], [-3.635, -2.276, 22.301], [-4.076, -5.529, 22.303], [-4.202, -8.577, 22.262], [-7.008, 1.056, 23.74], [-1.904, -2.594, 23.692], [-2.205, -5.489, 23.421], [-10.271, -3.327, 23.719], [-6.604, 4.309, 23.465], [-4.368, -0.744, 23.782], [-4.765, -3.779, 23.585], [-5.172, -7.066, 23.636], [-1.455, 0.793, 23.461], [-7.32, -1.897, 23.373], [-7.794, -5.224, 23.656], [-3.975, 2.507, 23.481]]}}], "notes_on_the_results": {"notes": ["at this strain the contact's ideal crystal is unstable, and distorts in the cell as it does in the bulk; the interface energy is rough, since a thin film needn't distort just as that bulk does, and each 0.03 eV an atom between them is worth about 0.3 J/m², or 36% of the interface energy", "in 1 of its 2 cells the two crystals have mixed, so the interface isn't abrupt: the barrier there is that of the mixed layer found, and not of the contact's own crystal and face, and the interface energy includes the heat of that reaction, as far as this thin cell and short search let it go", "the search could add or remove atoms at the chemical potentials given, as if from a reservoir, and the interface energy includes what that gained; had the two crystals been their only source, with pure elements left over, the same cells would give 1.99 J/m², or less if those elements reacted in turn"]}, "run_times": ["structure search with the learned potential PET-MAD, 6 runs (102 to 274 atoms): 569 to 1,168 s each on 16 vCPUs (AMD EPYC).", "r²SCAN relaxation in our DFT code, 2 runs (231 to 274 atoms): 1,235 to 1,929 s each on 16 vCPUs (AMD EPYC).", "r²SCAN single point in our DFT code (231 atoms): 1,667 s on 16 vCPUs (AMD EPYC).", "r²SCAN single point in our DFT code (274 atoms): 360 s on 16 vCPUs (Intel Xeon).", "r²SCAN single points of the bulk references in our DFT code (2 atoms): 8 s on 16 vCPUs (Intel Xeon).", "relaxation of the strained bulk contact with the learned potential PET-MAD, 2 runs (2 atoms): 12 to 13 s each on 4 vCPUs (AMD EPYC).", "relaxations of a shaken bulk supercell with the learned potential PET-MAD, 2 runs (80 to 96 atoms): 112 to 118 s each on 16 vCPUs (AMD EPYC).", "r²SCAN relaxation of a bulk supercell of the contact in our DFT code, 2 runs (80 to 96 atoms): 158 to 221 s each on 16 vCPUs (AMD EPYC, Intel Xeon).", "r²SCAN single point of a bulk supercell of the contact in our DFT code, 4 runs (80 to 96 atoms): 23 to 235 s each on 16 vCPUs (AMD EPYC, Intel Xeon)."]}